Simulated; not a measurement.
{"material": "amorphous Sn₈₀Si₁₂Zn₈ oxide", "nominal_atomic_percent": {"O": 65.75, "Si": 4.11, "Sn": 27.4, "Zn": 2.74}, "how_its_cells_were_made": "The learned potential PET-MAD-S 1.6 cooled 6 melts of about 99 atoms (starting temperature 3200 to 3600 K) at 70 to 79 K/ps, with its pressure corrected to DFT's, to 45% of their starting temperature, and then to 300 K in a few ps. VASP, in r²SCAN+rVV10 without spin, then relaxed each glass's atoms and volume at 0 K. Springs kept the hot anions from pairing. So fast a quench leaves more disorder than a real glass has, and the composition may really crystallise or unmix.", "cells": 6, "density": {"method": "The volume that VASP's r²SCAN+rVV10 gave after the learned potential's quench.", "known_error": "It was 4% from the measured density (root mean square) in 45 oxide glasses and dense films.", "g_per_cm3": 6.03}, "thermal_conductivity": {"method": "Calculated by the harmonic theory of Allen and Feldman, in r²SCAN+rVV10 without spin, by our plane-wave PAW DFT code. That relaxed each cell's atoms again at its volume, to 0.003 eV/Å, and found its force constants by perturbation theory, at 500 eV and Γ. They were interpolated to 4×4×4 wavevectors, with the long-ranged forces of the Born charges. A mode's diffusivity sums its couplings to the others by the heat flux, and we gave that sum's delta function a Gaussian's standard deviation of 1.1 to 1.2 meV, which is four spacings of the lower half of the modes. The modes have Bose–Einstein statistics, and the structure is frozen at every temperature. Anharmonicity, the long free paths of sound waves, any electrons' heat and a film's interfaces are left out.", "known_error": "It usually reads low, and it failed its check on films. For about 55 bulk oxide glasses at room temperature, it gave a median 0.8 of the measured value, and 0.65 to 1.1 for eight in ten. About a quarter of those were measured as diffusivities, which we multiplied by our own heat capacities. For 19 oxide and nitride films the median was 0.8 too, but that range was 0.5 to 1.6, and it predicted the changes between one laboratory's films no better than assuming none. In–Zn and In–Ga–Zn oxides read 0.45 to 0.75, and no oxide of Hf or Zr could be checked. Other temperatures are nearly unchecked, and the cold values can be much lower still, as Si₃N₄'s was at 100 K.", "numerical_tests": "In tests on three to fourteen oxide cells each, other k-points, a higher cutoff or HSE06 moved the value at 300 K by under 2%. Twice the atoms moved Al₂O₃'s by 2%, and SiO₂'s by −1 ± 8%. VASP's force constants, with our own sum, agreed within 3% in two cells.", "at_300_k_w_per_m_k": 0.738, "its_standard_error_over_the_cells": 0.02, "by_cell_at_300_k_w_per_m_k": {"1": 0.772, "2": 0.773, "3": 0.77, "4": 0.62, "5": 0.735, "6": 0.759}, "thermal_diffusivity_at_300_k_mm2_per_s": 0.307, "by_temperature_w_per_m_k": {"100 K": 0.403, "150 K": 0.536, "200 K": 0.629, "250 K": 0.693, "300 K": 0.738, "400 K": 0.794, "500 K": 0.825, "600 K": 0.843}}, "minimum_thermal_conductivity": {"method": "Cahill and Pohl's formula, for comparison, with the speeds of sound from Voigt's averages of VASP's r²SCAN+rVV10 elastic constants. For those a learned potential proposed how the ions follow a strain.", "known_error": "For about 75 oxides and nitrides, the value at 300 K was a median 1.0 times the measured one, and 0.7 to 1.6 for eight in ten. Such cells' Young's moduli average about a fifth under the measured ones, so the speeds are probably a tenth low.", "longitudinal_and_transverse_speeds_km_per_s": [5.15, 2.7], "at_300_k_w_per_m_k": 0.96, "at_high_temperature_w_per_m_k": 1.1}, "thermodynamics": {"method": "Our harmonic sums over the same r²SCAN+rVV10 modes of our DFT code, at constant volume.", "known_error": "They weren't checked against measurements. They leave out anharmonicity, expansion, the glass transition and the configurational entropy.", "heat_capacity_j_per_g_k": {"100 K": 0.164, "150 K": 0.246, "200 K": 0.311, "250 K": 0.361, "300 K": 0.398, "400 K": 0.447, "500 K": 0.476, "600 K": 0.494}, "vibrational_entropy_at_300_k_j_per_k_and_mole_of_atoms": 19.1, "zero_point_energy_mev_per_atom": 72.5}, "vibrations": {"method": "Our sums over the same harmonic r²SCAN+rVV10 modes and Allen–Feldman diffusivities of our DFT code, with the cells pooled. A participation ratio is 1 where all atoms share a mode's energy equally.", "known_error": "They weren't checked against measurements. In four cells of various glasses, VASP's wavenumbers agreed within about 5 cm⁻¹ (root mean square). So small a cell describes the lowest band poorly, and overstates a localised mode's participation ratio.", "columns": ["per cent of the modes", "their mean diffusivity in mm²/s", "per cent of the conductivity at 300 K", "their mean participation ratio at Γ", "per cent of the infrared intensity at Γ, by the Born charges of every cell"], "by_wavenumber_per_cm": {"0 to 100": [8.4, 0.594, 21.8, 0.25, 1.3], "100 to 200": [18.7, 0.402, 31.9, 0.32, 5.6], "200 to 300": [16.8, 0.278, 18.5, 0.38, 12.6], "300 to 400": [11.7, 0.196, 8.1, 0.3, 13.4], "400 to 500": [12.6, 0.22, 8.4, 0.27, 20.7], "500 to 600": [11.4, 0.23, 6.8, 0.25, 15.6], "600 to 700": [9.1, 0.174, 3.3, 0.18, 10.5], "700 to 800": [5.2, 0.088, 0.8, 0.08, 4.9], "800 to 900": [2.9, 0.05, 0.2, 0.04, 5.1], "900 to 1000": [2.0, 0.056, 0.1, 0.04, 5.7], "1000 to 1100": [1.1, 0.055, 0.0, 0.03, 4.1], "1100 to 1200": [0.1, 0.036, 0.0, 0.02, 0.4]}}, "dielectric_response": {"method": "Perturbation theory in r²SCAN+rVV10 by our DFT code, on a shifted 2×2×2 mesh, with the ions' part from the harmonic modes at Γ. One soft mode can dominate that part in a cell, so these are medians over every cell.", "known_error": "These weren't themselves checked against measurements. In 356 oxide cells both constants were a median 2% above those of a method in VASP, whose static constant erred by about 25% against measured oxides. That one was 1.6 to 1.8 times too high for five of nine films with much La or Zr, and only 0.4 to 0.6 of the four highest measured constants, those of Nb₂O₅, SrTa₂O₆, LaLuO₃ and a bismuth borate.", "electronic_dielectric_constant": 4.05, "static_dielectric_constant": 14.9, "mean_born_charges_e": {"O": -2.02, "Si": 3.43, "Sn": 4.1, "Zn": 2.33}}, "run_times": ["r²SCAN+rVV10 relaxation, perturbation theory with a field and Allen–Feldman sums in our DFT code, 6 runs (99 to 100 atoms): 598 to 936 s each on 16 vCPUs (AMD EPYC)."]}